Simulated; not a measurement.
{"formula": "Ta2O5", "space_group": "Cm", "property": "point defect", "of": {"defect": "F on O's site", "site": ["O", "4b", 0.4255, 0.269, 0.3751]}, "method": {"name": "HSE06 supercell at one k-point, with the atoms held where r²SCAN left them after a search in PBEsol, and corrected for its size", "program": "VASP 6.6.1, with our DFT code for the band gap and the permittivities, and pydefect 0.10.1 for the correction"}, "notes": ["Charges from +1 to −1 were calculated, in a supercell of 84 atoms whose images lie 10.0 Å apart. There, at one mean-value k-point, away from Γ, VASP relaxed twelve defect structures with PBEsol, and then, with r²SCAN, the best at each charge that the defect held. A relaxation stops, often at its first step in the second functional, once it is predicted to gain under 4 meV more in the first or 8 meV in the second, and that gain is counted. One that runs out of steps may have up to 50 meV left. The size correction (after Kumagai and Oba) uses a static permittivity of 22 to 33 by axis. Of three sites it is on the one that is lowest at a charge of +1, by 0.03 and 0.72 eV in PBEsol. Its other charges were started only there, and on another site its levels may differ. Of the eleven sites that O has, only three were calculated.", "Only the nearest neighbours are listed, so longer bonds may be left out.", "In such a compound of Ta, HSE06's gap may be too wide as well as too narrow, and the levels' depths err with it.", "The remaining notes are on the crystal's structure and ground state.", "In a wide-gap oxide of Ti, V, Nb, Ta, Mo or W, the gap in r²SCAN is typically 0 to 15% below the measured edge of absorption, by our tests."], "caution": "Some of these results are doubtful; see the notes after them.", "values": {"host_band_gap_eV": 4.64, "stable_charges": [1, 0], "further_charges_may_be_stable": true, "transition_levels": [{"charges": "+1/0", "above_valence_band_eV": null, "below_conduction_band_eV": null}]}, "structure": {"cell": {"a": 12.646, "b": 6.989, "c": 7.149, "beta": 121.84}, "sites": [["Ta", "2a", 0, 0, 0], ["Ta", "2a", 0.0483, 0, 0.5536], ["Ta", "2a", 0.4796, 0, 0.4523], ["Ta", "2a", 0.5438, 0, 0.0457], ["Ta", "4b", 0.2739, 0.2641, 0.0405], ["O", "2a", 0.0739, 0, 0.3191], ["O", "2a", 0.3158, 0, 0.161], ["O", "2a", 0.5091, 0, 0.7393], ["O", "2a", 0.5946, 0, 0.3662], ["O", "2a", 0.7285, 0, 0.1449], ["O", "2a", 0.8262, 0, 0.9457], ["O", "2a", 0.9562, 0, 0.7042], ["O", "4b", 0.1249, 0.208, 0.0603], ["O", "4b", 0.165, 0.1949, 0.737], ["O", "4b", 0.4238, 0.2005, 0.9943], ["O", "4b", 0.4255, 0.269, 0.3751]], "relaxed_in": "r²SCAN", "starting_structure": "a calculated one from the Materials Project"}, "ground_state": {"method": "r²SCAN", "program": "our DFT code", "energy_above_hull_meV_per_atom": 56, "magnetic_order": "none"}, "notes_on_the_results": {"notes": ["VASP then ran HSE06 on two of the defect's structures and on the perfect cell, with the atoms held. Those are the states that were stable in r²SCAN or might become so, and the hybrid hasn't tested any other charge. The valence-band top is the perfect cell's highest level, moved by r²SCAN's step from its k-point to the true top, and the gap of 4.6 eV is HSE06's by our DFT code. These values leave out spin–orbit coupling, which narrows the ground state's gap by 0.04 eV.", "A carrier is widely spread in the hybrid. In so small a cell its exchange with itself and the size correction then make its level too deep, so that isn't settled.", "As the Fermi level rises through the gap, the defect's charge goes from +1 to 0. (+1/0) isn't settled, and came out 4.31 eV above the valence-band top and 0.32 eV below the conduction-band bottom. No negative state was found to be stable in the gap (but no starting structure put a second electron into the first one's distortion).", "Counting from the valence-band top, the study from r²SCAN's energies, in the same gap, has (+1/0) at 4.18 eV. That study's energy at a charge of 0 isn't plain r²SCAN's, whose self-interaction tends to spread a carrier. The trapped electron's energy is taken from its orbital, as calculated in the same structure without that carrier. Not all of that study's levels are settled.", "At a charge of +1, it has 3 Ta at 2.11 to 2.37 Å and 1 O at 2.32 Å, where O had 3 Ta at 1.98 to 2.14 Å and 1 O at 2.36 Å. At a charge of 0, with one unpaired electron and 63% of the atoms' spin on three Ta, it has 3 Ta at 2.17 to 2.38 Å and 3 O at 2.31 to 2.63 Å, where O had 3 Ta at 1.98 to 2.14 Å and 3 O at 2.36 to 2.71 Å.", "At a charge of 0 a carrier has a wide orbital, which in so small a cell gains up to 0.12 eV too much by exchange with itself, so it may be bound that much less. With self-interaction taken out, the study in r²SCAN traps an electron 0.46 eV from the conduction-band bottom, at a charge of 0. Methods can differ by half an eV or more on such a carrier, even on one structure.", "At a charge of −1 the extra electrons spread widely from each of the search's usual starting structures that settled in PBEsol, whose conduction band lies too low. So four distorted starting structures were relaxed again at a k-point where that band lies 0.09 eV higher. The lowest structure that kept those electrons localised gave no such state back at the usual k-point, with its atoms held. A DX centre isn't ruled out.", "The remaining notes are on the crystal's structure and ground state.", "The crystal lies 56 meV per atom above another structure of this formula, one built by analogy with a form of Nb₂O₅, in space group C2/c.", "Another structure of this formula, one from the Materials Project in space group C2/m, lies 42 meV per atom below the crystal."], "on_the_method": {"known_error": "Twenty donors' levels were 0.13 eV from measured ones on average, but the eight deeper than 0.1 eV were 0.3 off and the worst 1.2."}}, "run_times": {"this_property": ["Our DFT code, r²SCAN single point (21 atoms, 48 k-points): 16 s on 4 vCPUs (AMD EPYC).", "Our DFT code, HSE06 single point with band energies (21 atoms, 3×3×3 k-mesh, bands at 6 k-points): 1.9 min on 16 vCPUs (AMD EPYC).", "Our DFT code, r²SCAN single point with band energies (21 atoms, 75 k-points, bands at 4 k-points): 26 s on 4 vCPUs (AMD EPYC).", "Our DFT code, r²SCAN DFPT Γ-point phonons, permittivity and Born charges with their ground state (21 atoms, 48 k-points, further k-points of its own for the field's response): 69 s on 16 vCPUs (AMD EPYC).", "pydefect, finite-size charge corrections, 20 runs: 2 to 8 s each on 4 vCPUs, summing to 59 s.", "Its runs, timed or not, include those on the perfect crystal, and the semilocal search for the defect's structures."]}}